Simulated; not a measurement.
{"formula": "SrHf(PO4)2", "space_group": "C2/m", "property": "band gap under pressure", "method": {"name": "r²SCAN, from cells of slightly less and more volume with the shape and atoms relaxed, at 0 K", "program": "dft", "known_error": "In our tests of r²SCAN on nine mostly stiff crystals without moments, the gap's dE/d ln V was on average 1.0 eV from the measured one and its dE/dP 7 meV per GPa, though a soft crystal's error per GPa can be many times that."}, "notes": ["The slopes leave out spin–orbit coupling, which can change them.", "The remaining notes are on the crystal's structure and ground state.", "The gap in r²SCAN is typically 20 to 30% too narrow, by our tests."], "values": {"gap_slope_with_pressure_meV_per_GPa": 17.0, "gap_slope_with_log_volume_eV": -1.01, "least_direct_gap_slope_with_log_volume_eV": -1.01, "hydrostatic_bulk_modulus_GPa": 59.4}, "structure": {"cell": {"a": 8.315, "b": 5.318, "c": 7.528, "beta": 92.39}, "sites": [["Sr", "2a", 0, 0, 0], ["Hf", "2c", 0, 0, 0.5], ["P", "4i", 0.3636, 0, 0.7277], ["O", "4i", 0.2358, 0, 0.575], ["O", "4i", 0.2985, 0, 0.9111], ["O", "8j", 0.0304, 0.2625, 0.2977]], "relaxed_in": "r²SCAN", "starting_structure": "a calculated one, made by putting other elements into a structure from the Materials Project or the Crystallography Open Database and relaxing it with the learned potential PET-OMat"}, "ground_state": {"method": "r²SCAN", "program": "dft", "energy_above_hull_meV_per_atom": 9, "band_gap_eV": 5.4, "band_gap_with_spin_orbit_eV": 5.38, "magnetic_order": "none"}, "notes_on_the_results": {"notes": ["With 2% less and more volume (steps of 0.02 in ln V), and the shape and atoms relaxed, the pressure changes by +1.22 and −1.16 GPa, which is a bulk modulus of 59.4 GPa. Each 1% of volume changes a by 0.55%, b by 0.10% and c by 0.34%, and the angles too.", "The r²SCAN gap changes by +22 meV when squeezed and by −19 meV when stretched, so dE/d ln V is −1.01 eV and dE/dP is 17.0 meV per GPa.", "The gap stays direct, so the least direct gap has nearly the same slope."]}, "run_times": {"this_property": ["r²SCAN relaxation in a fixed cell, 7 runs (12 atoms, 240 k-points): from 12 s (3 steps) to 22 s (6 steps) on 16 vCPUs (AMD EPYC), summing to 2.0 min.", "r²SCAN single point with band energies, 3 runs (12 atoms, bands at 53 k-points): from 12 s to 17 s (both of those: 63 k-points) on 4 vCPUs (AMD EPYC), summing to 45 s.", "Together these used 35 vCPU-minutes."]}}